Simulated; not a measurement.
{"formula": "MnFeSi4", "space_group": "P4/mmm", "property": "magnetic ground state among collinear orders", "method": {"name": "r²SCAN", "program": "dft", "known_error": "On metals of V to Ni other than oxides and halides in our tests, it told rightly whether a magnet has a net moment or is an antiferromagnet in 82 of 96, made strong magnets' net moments 14% too large on average, and gave moments to 13 of 22 that have no magnetic order. Its competing phases and elements may have used one too. Put on one zero, their energies agreed within 0.13 meV per atom in nine of ten, but about one magnetic run in fifty ended in another state."}, "notes": ["The moments are spins alone, and a site's is that within a sphere whose radius is about 0.4 of its atom's shortest bond.", "Moments that are too large can reverse the polarisation's sign, as they do in iron.", "r²SCAN puts the magnetic metals Cr, Fe and Co too low in energy beside many of their compounds, so one that has been made can seem unstable, most of all where that element is among its competing phases.", "In our tests r²SCAN made most magnetic metals' net moments too large, a few by over half. A weak moment can be several times too large, and even a large one may not be real."], "caution": "Some of these results are doubtful; see the notes after them.", "values": {"magnetic_order": "ferromagnetic", "kind_of_order_is_decided_in_this_method": false, "net_moment_μB_per_formula_unit": 0.9, "magnetisation_T": 0.14, "site_moments_μB": {"Mn": 0.74, "Fe": 0.2}, "spin_polarisation_at_fermi_level_percent": -37, "list_of_orders": [{"order": "parallel spins", "energy_meV_per_magnetic_atom": 0}, {"order": "spins opposed in none of the Mn–Mn pairs at 2.71 Å and all at 10.21 Å", "energy_meV_per_magnetic_atom": 3.1}, {"order": "parallel spins with the moments on Fe reversed", "energy_meV_per_magnetic_atom": 11.7}, {"order": "spins opposed in 1/4 of the Mn–Mn pairs at 2.71 Å and none at 10.21 Å", "energy_meV_per_magnetic_atom": 33}, {"order": "spins opposed in all of the Mn–Mn pairs at 2.71 Å and none at 10.21 Å (0.4 μB on Mn)", "energy_meV_per_magnetic_atom": 72}]}, "structure": {"cell": {"a": 2.713, "c": 10.212}, "sites": [["Mn", "1a", 0, 0, 0], ["Fe", "1b", 0, 0, 0.5], ["Si", "2h", 0.5, 0.5, 0.1358], ["Si", "2h", 0.5, 0.5, 0.3656]], "relaxed_in": "r²SCAN", "starting_structure": "a calculated one from the Materials Project"}, "ground_state": {"method": "r²SCAN", "program": "dft", "energy_above_hull_meV_per_atom": 61}, "notes_on_the_results": {"notes": ["By their coarse meshes of k-points, the list's energies can be several meV off.", "The polarisation is averaged over about 0.1 eV, and is negative since it favours the minority spin.", "The magnetic order is undecided, since the lowest states are too close to rank with confidence. The values are for one of them.", "This is the lowest state found from 17 collinear starts. The list's distances and energies, per Mn, are from rougher runs with fewer k-points, on the structure relaxed from parallel spins. The list leaves out further states, from +48 up."]}}